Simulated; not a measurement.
{"formula": "UZr2Se6", "space_group": "P-31m", "property": "Bader charges", "method": {"name": "r²SCAN+rVV10, with Bader's analysis of the density", "program": "our DFT code", "known_error": "In our tests on over 100 crystals, our DFT code's and VASP's mean charges of an element differed by 0.01 e in the median, and by about 0.3 e at most, in perchlorates, where our DFT code's match a calculation with all the electrons."}, "notes": ["A Bader charge is not an oxidation state: in a salt it's usually smaller, and in an alloy it also counts how the atoms share the space.", "Our own script averages the atoms' charges, and gives any maximum of the density on a bond between two like atoms of a non-metal or metalloid to those atoms.", "The values leave out spin–orbit coupling.", "The remaining notes are on the crystal's structure and ground state.", "A partly filled 5f shell has several states in r²SCAN, and a calculation can end in one that is up to 0.1 eV per atom above the lowest, with another gap and another ranking of the magnetic orders.", "The ground state's moments on uranium are the spins alone, without the orbital moments that spin–orbit coupling brings. The real moments on uranium, and their order, may be quite different, or they may vanish.", "r²SCAN puts the filled 5f levels of uranium too high and the empty ones too low, so the real gap may be much wider than r²SCAN's.", "r²SCAN+rVV10 can choose the wrong magnetic order, or give one to a crystal that really has none."], "caution": "The crystal's structure or ground state is in some doubt; see the notes after the results.", "values": {"mean_charges_e": {"U": 1.96, "Zr": 2.03, "Se": -1.0}, "mean_basin_volumes_Å3": {"U": 20.3, "Zr": 13.5, "Se": 33.1}}, "structure": {"cell": {"a": 6.794, "c": 6.157}, "sites": [["U", "1a", 0, 0, 0], ["Zr", "2c", "1/3", "2/3", 0], ["Se", "6k", 0.3464, 0, 0.2503]], "relaxed_in": "r²SCAN+rVV10", "starting_structure": "a calculated one from the Alexandria database"}, "ground_state": {"method": "r²SCAN+rVV10", "program": "our DFT code", "energy_above_hull_meV_per_atom": 35, "magnetic_order": "antiferromagnetic"}, "notes_on_the_results": {"notes": ["The remaining notes are on the crystal's structure and ground state.", "A distortion to a lower symmetry strains the crystal by up to 0.4% and shifts atoms by up to 0.03 Å, which is averaged out in the structure that is given.", "The ground state's band edges weren't searched for again with spin–orbit coupling, so its gap with that may be too wide."]}, "run_times": {"this_property": ["Our DFT code, r²SCAN+rVV10 single point with Bader charges (18 atoms, 72 k-points, spin-polarised): 16 min on 16 vCPUs (Intel Xeon)."]}}